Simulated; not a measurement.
{"formula": "YbNi", "space_group": "Pnma", "property": "surface energy and work function", "of": {"face": "(0 0 1)", "termination": "YbNi, with YbNi at 1.48 Å beneath it as cut"}, "method": {"name": "r²SCAN on a slab", "program": "dft", "known_error": "In our r²SCAN tests on four faces of Fe and Ni, work functions were 0.25 to 1.0 eV too low, and Fe's mean surface energy matched measurement; other magnets' are untested."}, "notes": ["The slab was started in the crystal's magnetic order, and no other was tried at the face.", "Its f electrons can settle in other orbitals than the crystal's, which isn't checked directly. In our tests that moved a metal's surface energy by about 0.1 J/m², and made an oxide's far too high.", "The surface stress is rough: in our test on one face of a metal, it went from 0.8 to 1.9 N/m with the mesh and the thickness.", "The moments are sizes, for each element's outermost atoms, however deep those lie. Each is within a sphere whose radius is about 0.4 of its atom's shortest bond, so a change in that bond at the face changes the value by that alone.", "The cut breaks 20.8 Yb–Ni (2.85 to 3.00 Å), 20.8 Yb–Yb (3.53 Å) and 6.9 Ni–Ni (2.34 Å) bonds per nm², for the two new faces together.", "The slab is bare and stoichiometric. A learned potential (PET-OMat) chose its cut and starting positions, from which r²SCAN relaxed it. A reconstruction may have been missed, and no other thickness was tried.", "The values leave out spin–orbit coupling.", "The remaining notes are on the crystal's structure and ground state.", "r²SCAN binds trivalent Yb too weakly, by about 0.6 eV for each Yb atom beyond its usual error, and divalent YbCl₂ by 0.4, in our tests against measurement. It also puts Yb's filled 4f levels too high, which narrows the gap of a compound of divalent Yb or closes it."], "caution": "The crystal's structure or ground state is in some doubt; see the notes after the results.", "structure": {"cell": {"a": 7.305, "b": 3.94, "c": 5.469}, "sites": [["Yb", "4c", 0.1786, 0.25, 0.1206], ["Ni", "4c", 0.0295, 0.25, 0.6087]], "relaxed_in": "r²SCAN", "starting_structure": "a calculated one from the Materials Project", "slab": {"atoms": 48, "thickness_A": 16.4, "surface_cell": {"a": 7.31, "b": 7.88, "gamma": 90.0}}}, "values": {"surface_energy_J_per_m2": 1.23, "work_function_eV": 2.96, "tensile_surface_stress_averaged_over_directions_N_per_m": 0.8, "outer_atoms_move_out_from_slab_middle_A": {"Yb": -0.05, "Ni": -0.34}, "moment_within_spheres_of_topmost_atoms_μB": {"Yb": 0.26}, "their_moment_within_spheres_in_the_crystal_μB": {"Yb": 0.32}}, "ground_state": {"method": "r²SCAN", "program": "dft", "energy_above_hull_meV_per_atom": 4, "magnetic_order": "antiferromagnetic", "kind_of_order_is_decided_in_this_method": false}, "notes_on_the_results": {"notes": ["The remaining notes are on the crystal's structure and ground state.", "The magnetic order is undecided, since the lowest states are too close to rank with confidence. DFT often gives a metal weak moments that the real one lacks, so this one's may not be real.", "Spin–orbit coupling takes the ground state's density of states at the Fermi level from 2.07 to 4.51 per eV per atom. So large a change may come from a sharp peak, and is then unreliable.", "Spin–orbit coupling takes the ground state's largest spin moment from 0.32 to 0.17 μB."]}, "run_times": {"this_property": ["The learned potential PET-OMat, first guess at the structure, which DFT may not use (16 atoms): 8 s on 4 vCPUs (AMD EPYC).", "The learned potential PET-OMat, screening and relaxations of candidate slabs, 3 runs (at most 96 atoms): from 42 s (1 face) to 3.4 min (14 faces) on 16 vCPUs (AMD EPYC), summing to 4.8 min.", "r²SCAN relaxation in a fixed cell, 3 runs (spin-polarised, cell with vacuum): from 2.1 min (32 atoms, 36 k-points, 4 steps) to 8.1 min (80 atoms, 16 k-points, 5 steps) on 16 vCPUs (AMD EPYC), summing to 12 min.", "r²SCAN single point, 6 runs (spin-polarised): from 85 s (16 atoms, 9×9×9 k-mesh) to 8.0 min (80 atoms, 30 k-points, cell with vacuum) on 16 vCPUs, summing to 27 min.", "Together these used 12 vCPU-hours.", "These runs were for 3 cuts of its faces together."]}}